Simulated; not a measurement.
{"formula": "LaTe", "space_group": "Fm-3m", "property": "phonon-limited electrical resistivity", "method": {"name": "Harmonic phonons and their coupling to the electrons by linear response in PBEsol, with spin–orbit coupling, and then the Boltzmann equation, whose result our own script scales to the converged plasma energy", "program": "dft", "known_error": "In our tests on 16 heavy metals it gave 0.6 to 1.3 times the measured resistivities, and typically 0.85 times."}, "notes": ["The mesh of phonons stands for a supercell 14 Å wide. The electrons' smearing of 0.4 eV, with which the phonons were calculated, can hide a weak charge-density wave. For the sums over the Fermi surface, the phonons and their coupling were interpolated onto a much denser mesh.", "The wire is a square one along an edge of the cubic cell, whose walls scatter every electron diffusely. Wires in other directions may differ: in our two tests on cubic metals, they gave up to 7% more in NiAl, and about twice as much in ReO₃.", "In our tests on 19 superconductors, which were without spin–orbit coupling, λ in PBEsol missed the value inferred from experiment by a factor of 1.4 on average.", "It's in PBEsol since the DFT code's linear response in r²SCAN doesn't take spin–orbit coupling."], "caution": "Some of these results are doubtful; see the notes after them.", "structure": {"cell": {"a": 6.462}, "sites": [["La", "4a", 0, 0, 0], ["Te", "4b", 0.5, 0.5, 0.5]], "relaxed_in": "r²SCAN+rVV10", "starting_structure": "a measured one from the Crystallography Open Database"}, "values": {"resistivity_300K_microohm_cm": 24, "resistivity_rise_300K_percent_per_K": 0.34, "resistivity_77K_microohm_cm": 5.1, "resistivity_of_8nm_wire_along_best_of_three_axes_300K_microohm_cm": 36, "current_weighted_mean_free_path_300K_nm": 6.1, "drude_lifetime_300K_fs": 8.4, "electronic_thermal_conductivity_by_wiedemann_franz_300K_W_per_m_K": 31, "plasma_energy_eV": 5.0, "root_mean_square_fermi_speed_1e6_m_per_s": 0.65, "states_of_both_spins_at_fermi_level_per_eV_per_atom": 0.73, "electron_phonon_coupling_lambda": 0.4, "transport_electron_phonon_coupling": 0.51, "phonon_energy_below_which_half_of_the_transport_coupling_lies_meV": 9.3, "phonon_energy_below_which_half_of_the_resistivity_at_77K_lies_meV": 8.9}, "measured": ["Measured: resistivity 50 μΩ cm (NaCl type)."], "ground_state": {"method": "r²SCAN+rVV10", "program": "dft", "energy_above_hull_meV_per_atom": 0, "magnetic_order": "none"}, "notes_on_the_results": {"notes": ["The values aren't for the structure given, but for the one to which it relaxes again in PBEsol without dispersion forces or spin–orbit coupling, where its volume is 3.3% smaller.", "The density of states is averaged over much less than 0.1 eV, and a mean over that range differs from it.", "In μΩ cm, the resistivity is 1207 times the transport coupling, λ_tr, over the square of the plasma energy in eV, times 0.99 for how fully 300 K excites the phonons, and times 0.96 for the rest: the current favours the states that scatter least, and the bands change within kT of the Fermi level. The rise with temperature and the value at 77 K are by Ziman's formula, which at 77 K lay 10 to 80% above the full Boltzmann equation in our tests.", "The mean free path isn't scaled to the converged plasma energy, and its convergence with the mesh for the Fermi surface wasn't checked. With an eighth of the points on the mesh for the Fermi surface, the resistivity comes out within 1%, and the wire's differs by 6%. The full mesh's density of states is within 3% of the converged one. The phonons' own mesh wasn't refined. The phonons were calculated directly at none of the wavevectors that would double the primitive cell, so an instability there could be missed."]}, "run_times": {"this_property": ["PBEsol single point (2 atoms, 5×5×5 k-mesh): 5 s on 4 vCPUs (AMD EPYC).", "PBEsol relaxation, 2 runs (2 atoms): 7 s (15×15×15 k-mesh, 3 steps) and 9 s (11×11×11 k-mesh, 4 steps) on 4 vCPUs (AMD EPYC).", "PBEsol+SOC DFPT electron–phonon coupling with its ground state, Boltzmann resistivity and Eliashberg equations (2 atoms, 9×9×9 k-mesh, 3×3×3 q-mesh, 26×26×26 fine k- and q-mesh): 21 min on 16 vCPUs (AMD EPYC).", "Together these used 5.6 vCPU-hours."]}}